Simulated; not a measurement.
{"formula": "SiTe", "space_group": "Cmc2_1", "property": "dielectric response", "method": {"name": "r²SCAN perturbation theory for the field, and r²SCAN+rVV10 finite displacements for the vibrations, at 0 K", "program": "dft", "known_error": "In our tests against measurements, in r²SCAN, electronic permittivities of main-group and closed-shell compounds were typically 4% too high (65 crystals), and static ones under 20 were 4% off (85, mostly measured at room temperature)."}, "notes": ["In our tests on crystals that have gaps under 1.5 eV and no Pb or Bi, the electronic permittivity was up to 40% off.", "The indices and the reflectance, at normal incidence, hold well below the gap and above the vibrations, and the polarisability is by Clausius and Mossotti's relation. A single permittivity is a mean over directions, and the single index and the reflectance follow from the mean electronic permittivity. The principal indices are listed lowest first, and the birefringence is their spread.", "Tensors have x along a and y in the plane of a and b, and a Born tensor is that of the atom at its site's listed position, with a row for each direction of the field.", "The listed frequencies are harmonic, at Γ and transverse, with each degenerate set given once. Stability away from Γ wasn't calculated.", "The static permittivity is for a cell that keeps its shape, so it leaves out any part from a piezoelectric strain.", "The values leave out spin–orbit coupling.", "The remaining notes are on the crystal's structure and ground state.", "Without spin–orbit coupling, a narrow gap in r²SCAN+rVV10 of a compound of Sb, Te, Hg or Tl can be too wide as well as too narrow."], "caution": "Some of these results are doubtful; see the notes after them.", "structure": {"cell": {"a": 3.839, "b": 14.692, "c": 4.066}, "sites": [["Si", "4a", 0, 0.0414, 0], ["Te", "4a", 0, 0.3496, 0.3936]], "relaxed_in": "r²SCAN+rVV10", "starting_structure": "a calculated one from the Alexandria database"}, "values": {"static_permittivity": 13.0, "electronic_permittivity": 10.7, "ionic_permittivity": 2.32, "refractive_index": 3.27, "principal_refractive_indices": [2.994, 3.332, 3.458], "birefringence": 0.464, "reflectance_below_the_gap": 0.282, "electronic_polarisability_Å3_per_formula_unit": 10.4, "static_permittivity_tensor": [[13.7, 0, 0], [0, 9.37, 0], [0, 0, 15.9]], "electronic_permittivity_tensor": [[12.0, 0, 0], [0, 8.96, 0], [0, 0, 11.1]], "born_charges_e": [{"site": "Si", "mean": 1.18, "tensor": [[2.1, 0, 0], [0, 0.58, -0.6], [0, -0.48, 0.86]]}, {"site": "Te", "mean": -1.18, "tensor": [[-2.1, 0, 0], [0, -0.58, 0.21], [0, 0.21, -0.86]]}], "infrared_active_frequencies_cm-1": [58, 69, 135, 306, 340, 440, 508], "permittivity_that_each_adds": [0.09, 1.51, 0.08, 0.58, 0.03, 0.02, 0.02], "other_optical_frequencies_cm-1": [88, 312], "highest_polar_longitudinal_frequency_cm-1": 510}, "ground_state": {"method": "r²SCAN+rVV10", "program": "dft", "energy_above_hull_meV_per_atom": 58, "magnetic_order": "none"}, "notes_on_the_results": {"notes": ["Light that passes straight through the layers has indices of 3.332 and 3.458, which differ by 0.126. The least direct gap is only 0.73 eV in r²SCAN, whose gaps are usually too narrow, so the electronic permittivity and the figures that follow from it may be too large. In our tests r²SCAN's ε∞ was 7% above measurement in GaAs, but 29% in Cu₂O, whose band edge has d states.", "For a field straight across the layers the static permittivity is 9.37. Of the 2.32 that the ions add to the mean permittivity, 1.51 comes from the vibration at 69 cm⁻¹ (kinetic energy 52% Si and 48% Te) and 0.58 from that at 306 cm⁻¹ (82% Si and 18% Te). The polar vibrations' mean frequency, weighted by what each adds and taken over inverse squares, is 83 cm⁻¹. That leaves out those under 69 cm⁻¹, which together add only 0.09.", "The lowest optical vibration's kinetic energy is 99% Te, and the highest one's 99% Si."]}, "run_times": {"this_property": ["r²SCAN+rVV10 finite-difference Γ-point phonons with their ground state (4 atoms, 336 k-points): 23 s on 16 vCPUs (AMD EPYC).", "r²SCAN DFPT permittivity and Born charges with their ground state (4 atoms, 336 k-points, further k-points of its own for the field's response): 66 s on 4 vCPUs (Intel Xeon 6975P-C).", "Together these used 11 vCPU-minutes."]}}